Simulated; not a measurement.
{"formula": "TlInO2", "space_group": "R-3m", "property": "band gap", "method": {"name": "HSE06, without phonons or spin–orbit coupling, but for the values that name the coupling", "program": "dft", "known_error": "In our tests on 31 oxides and halides of Zn, Cd, Ga, In, Ge, Sn or Sb, HSE06's gap was nearly always narrower than the measured one, by 0.55 eV on average."}, "notes": ["HSE06's band edges were sought on its k-mesh, at points where the ground state's bands lie at or near their edges, and where its own levels pointed to a narrower gap. So a place that symmetry doesn't fix is usually taken from those bands, and is only rough.", "The change that spin–orbit coupling makes to the gap is from HSE06 made self-consistent with it.", "Coordinates of k are in the reciprocal axes of the conventional cell."], "values": {"band_gap_eV": 1.36, "gap_type": "indirect", "valence_top_at": "near k = (0.26, 0.26, 0)", "conduction_bottom_at": "zone-boundary point k = (0, 0.5, 1)", "least_direct_gap_eV": 2.04, "least_direct_gap_at": "zone-boundary point k = (0, 0, 1.5)", "band_gap_with_spin_orbit_eV": 1.22, "least_direct_gap_with_spin_orbit_eV": 1.99}, "structure": {"cell": {"a": 3.328, "c": 19.339}, "sites": [["Tl", "3a", 0, 0, 0], ["In", "3b", 0, 0, 0.5], ["O", "6c", 0, 0, 0.2238]], "relaxed_in": "r²SCAN", "starting_structure": "a calculated one from the Materials Project"}, "ground_state": {"method": "r²SCAN", "program": "dft", "energy_above_hull_meV_per_atom": 70, "band_gap_eV": 1.0, "band_gap_with_spin_orbit_eV": 0.86, "magnetic_order": "none"}, "run_times": {"this_property": ["HSE06 single point with band energies, 2 runs (4 atoms): 8 s (50 k-points, bands at 2 k-points) and 19 s (256 k-points, bands at 3 k-points) on 16 vCPUs (Intel Xeon).", "HSE06+SOC single point with band energies (4 atoms, 50 k-points, bands at 2 k-points): 32 s on 16 vCPUs (Intel Xeon).", "Together these used 16 vCPU-minutes."]}}